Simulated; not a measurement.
{"formula": "CdTe", "space_group": "F-43m", "property": "the optical frequencies, with the atoms that move in each", "method": {"name": "lattice dynamics at Γ, starting from the crystal as relaxed in B3LYP", "program": "our DFT code", "run_in": "B3LYP", "as_run": ["Our DFT code calculated the vibrations at Γ by perturbation theory in B3LYP, for the relaxed crystal."], "in_general": "The harmonic frequencies at the zone centre of the primitive cell are calculated in the ground state's own method and magnetic order, for a metal or an insulator. They leave out the longitudinal shift, anharmonicity and the rest of the zone, so they can't show that a crystal is stable. Against 15 or more crystals' measurements, r²SCAN's and HSE06's highest frequency was typically 2 or 3% off, more if soft. Our DFT code gives the force constants, or VASP the forces on displaced atoms, from which our own scripts take them. The scripts impose the crystal's symmetry and the acoustic sum rule, and find the modes."}, "notes": ["Our DFT code calculated the vibrations at Γ by perturbation theory in B3LYP, for the relaxed crystal."], "values": {"lowest_optical_vibration_at_Γ_in_cm⁻¹": 126, "highest_vibration_at_Γ_without_the_longitudinal_shift_in_cm⁻¹": 126}, "structure": {"cell": {"a": 6.681}, "sites": [["Cd", "4a", 0, 0, 0], ["Te", "4c", 0.25, 0.25, 0.25]], "relaxed_in": "B3LYP", "starting_structure": "a measured one from the Crystallography Open Database"}, "notes_on_the_results": {"notes": ["Optical vibrations at Γ in cm⁻¹: 126 (×3). Its kinetic energy is 53% Cd and 47% Te. In a polar crystal these are the transverse frequencies.", "Each element's frequency in cm⁻¹, if one of its atoms moved in every primitive cell, all in step, with the other atoms held, as a root mean square over sites and directions: Cd 92 and Te 86. The root mean square of all the frequencies at Γ, with the three acoustic ones as zero, is 89 cm⁻¹."]}, "run_times": {"this_calculation": ["Our DFT code, B3LYP DFPT Γ-point phonons with their ground state (2 atoms, 7×7×7 k-mesh): 3.9 min on 16 vCPUs (Intel Xeon)."]}}